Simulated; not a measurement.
{"title": "A matched pair for the selective deposition of Al₂O₃: AlCl₃, with BuSH as the inhibitor, on Cu(111) and on SiOCH", "precursor": "AlCl₃ [aluminium trichloride]", "inhibitor": "BuSH [butanethiol]", "co-reactant": "H₂O [water]", "series": ["Selective deposition: each precursor, after BuSH [butanethiol], on two surfaces. The first is bare Cu(111), and the second is methylated amorphous SiO₂ (a model of SiOCH), with 2.8 Si–CH₃ and 1.4 OH per nm²"], "method": "Plane-wave PAW DFT, on periodic slabs. Learned potentials quenched any glass and proposed the poses and paths, and r²SCAN+rVV10 refined the lowest, so it gives the structures, bond lengths and charges. The other functionals' energies are single points on those structures, with hybrids only where the slab has a gap. A lower pose or path may exist, and only a few sorts of first reaction were searched. On a layer those were up to three sorts at what is left of the surface, and one attack on the inhibitor.", "known_errors": "Such calculations failed our test of whether they predict a measured selectivity. A kinetic rule, which we fixed beforehand, turned their energies into a call of growth on one surface, on the other, or with no selectivity. It was right for 22 of 50 published cases (44%), where always saying “no selectivity” is right for 25. Of the 25 selective cases it got 6 and had 3 backwards, and it called 9 of the other 25 selective. Where all the functionals agreed it was right for 19 of 38. On 24 further cases it got 11, as does that same guess. This tests the slabs, the energies and that rule together, and says nothing of any one energy's accuracy. The simpler comparisons of rates that are given here weren't tested themselves, and neither they nor the methods' agreement should be read as a forecast of whether or where a film grows. Each surface is one small, ideal patch, which is taken to stay as it is. A rate is that of the most reactive site that was found, however scarce, so a face with few such sites can seem as reactive as one with many. Steps, grain boundaries, dirt, later reactions, the precursor's decomposition in the gas and the growth of nuclei are left out, so a ratio of first steps' rates isn't a film's selectivity. This method's transition states missed our check against measurements: r²SCAN+rVV10 put 18 of 19, mostly of small molecules on silicon and metals, lower against the gas than experiments do, and was off by 0.38 eV on average (76% of their mean size, or 3.7 decades in a rate at 250 °C), and rev-vdW-DF2 by 0.30 eV (59%). A second check judged r²SCAN+rVV10's mean errors by pass marks that we fixed beforehand. Its measurements are mostly of small molecules, and its desorptions mostly of weakly bound ones, near 200 K. The 55 free-energy barriers to desorption from metals were 22% off, mostly too high, which passes, but is no better than guessing one value for all (rev-vdW-DF2 was 30% off, mostly too low, and misses). Without Au and Ag r²SCAN+rVV10's error is 32%, which would miss. The 31 on bare oxides and graphite were 18% off, which passes (rev-vdW-DF2 was 29% off, and misses). The 20 prefactors of desorption were 1.5 decades off, mostly too high, which only just passes, but is no better than guessing one value for all. The 16 free-energy barriers to a first reaction on metals were 26% off, mostly too low, which misses (rev-vdW-DF2 was 26% off, mostly too low, and misses). The 14 free-energy barriers to a layer's decomposition on metals were 51% off, mostly too high, which misses, and is no better than guessing one value for all (rev-vdW-DF2 was 50% off, and misses). The worst was four times too high, in a perfect layer that left its fragments no free site, and 3 more layers gave no value. The 10 chances that a precursor reacts at a collision were 4.2 decades off, too high in 8, which misses, and is no better than guessing one value for all (rev-vdW-DF2 was 4.0 decades off, too high in 8, and misses). About half of those references are our estimates from the dose that saturates a face, whereas the calculation is for its best site. The 12 chances that H₂ or CH₄ reacts at a collision with a metal were 1.6 decades off, too high in 12, which passes (rev-vdW-DF2 was 1.0 decades off, too high in 10, and passes). The 43 full layers' densities were 27% off, which misses. On metals the outcome was right for 42 of 43 molecules that react on heating, and 18 of 27 that leave whole, which misses. Another 5 of its slowest cases hadn't ended. No rate was checked for a precursor of Mo, Ru or Hf, on a native oxide, or for any precursor on a layer. The SiOCH slab may not be in its lowest form. ", "definitions": "Energies are electronic ones, in eV, with no zero-point term. A binding energy, a top and a reaction energy count from the surface and the molecule apart, and are negative where they lie lower. A reaction's top is its highest saddle, or what stands in for one, and its products may lie higher still. Its barrier is that top above the whole molecule's bound state, as it's given. No barrier was searched between that state and the gas or a path's start, so the desorption barrier is taken as the binding's size. A reaction's values are those of the site where its path was followed, and its product may lie lower at another. A table of the fastest reaction's rates takes each method's own fastest at each temperature. But on a layer each reaction's way in from the gas was followed too, and gives the top where it's the harder step. A layer's loss counts from the intact layer, with any co-reactant apart. It's that of one of the better-held molecules, so a weaker one may go sooner, and the last ones later. A method that has no value for it is given r²SCAN+rVV10's in the fates. Those and the uptakes are a freshly dosed layer's, before any co-reactant. A star marks what is bound to the surface, and ·H a molecule or ligand that has taken up a hydrogen.", "rates": {"about": "Rates are by transition-state theory, from each named method's energies on r²SCAN+rVV10's structures, with a value for each temperature. The spread is the range of the methods' logarithms. rev-vdW-DF2 and optB88-vdW are close kin, so their agreement shows little. Gases are ideal, with their translation, rigid rotation, symmetry number and spin. Calculated vibrations are r²SCAN+rVV10's harmonic ones, of the whole molecule and of the surface's light atoms that it engages. A small imaginary one counts as real, and any under 50 cm⁻¹ is raised to that. Estimated vibrations come from a rule of ours, which turns a gas's rigid motions into soft vibrations and is fitted to calculated ones, so their prefactors are only typical ones. On 919 calculated states, most of them outside that fit, it misses the free energy's thermal part by 12% on average (about 13-fold in a rate at 280 °C), and by far more with bulky ligands, so it's shifted to match a like calculated state where there is one. Every site is taken to cover 0.2 nm², to match the calculated one, to ignore its neighbours and to trap each molecule that strikes it while it's empty. Desorption follows from that by detailed balance. “At once” marks a constant over kT/h, about 10¹³ s⁻¹, where this theory fails and no spread is given. A reaction's rate is how fast an unreacted site is converted for good, if that were its only reaction. A product can fall back until its by-product leaves, or until a further step uses it up, which is assumed to take a second. Only the time that a site spends unreacted is counted, so a rate can exceed that step's. A layer's group that leaves as a molecule counts as lost only once it's in the gas. An H atom that splits off an arriving molecule on a metal is assumed not to return. The rate includes the wait for a molecule, so it can't exceed the collisions, and methods that all reach that limit may still differ on the barrier. Tunnelling, other conformers and a weakly bound molecule's free gliding are left out, so the spread isn't the whole error. These are single steps on an ideal face, and not rates of growth.", "celsius": [150, 250, 350], "pressures_Pa": {"precursor": 10, "inhibitor": 100, "co-reactant": 100}}, "surfaces": {"Cu(111)": {"is": "bare Cu(111)", "work_function_eV": {"r²SCAN+rVV10": 4.93}}, "SiOCH": {"is": "methylated amorphous SiO₂ (a model of SiOCH), with 2.8 Si–CH₃ and 1.4 OH per nm²", "note": "This is one patch of 1.5 nm² of one glass, whose sites differ from each other and from other patches'. It has strained small rings, and hollows about 5 Å deep. Its methyls are all on top, where a real low-k film also has them inside, and often pores.", "slab's_band_edges_from_the_vacuum_eV": {"r²SCAN+rVV10": {"highest_filled": -7.73, "lowest_empty": -1.43}, "HSE06-D3(BJ)": {"highest_filled": -8.57, "lowest_empty": -1.24}}}}, "precursor_on_the_clean_surfaces": {"Cu(111)": {"cell": "0.88 nm², 64 atoms before the gas, 4×4 k-points and 510 eV", "whole_molecule": {"held_by": "3 bonds between its Al and the face's Cu and 2 bonds between its Cl and the face's Cu", "shortest_distances_Å": {"its Al to the face's Cu": 2.48, "its Cl to the face's Cu": 2.54}, "its_most_stretched_bond": "Al–Cl, by 6%", "bader_charge_of_the_bound_molecule_e": -0.02, "binding_energy_eV": {"r²SCAN+rVV10": -1.62, "rev-vdW-DF2": -1.23, "optB88-vdW": -1.27, "spread": "0.39 eV (24%)"}, "vibrations": "calculated", "desorption": {"log10_prefactor_per_second_at_250_C": 15.9, "log10_rate_constant_per_second": {"r²SCAN+rVV10": [-2.1, 1.3, 3.7], "rev-vdW-DF2": [2.4, 5.0, 6.8], "optB88-vdW": [2.0, 4.7, 6.5], "spread": [4.5, 3.7, 3.1]}}}, "fastest_reaction_by_r²SCAN+rVV10_at_250_C": {"equation": "AlCl₃ → AlCl₂* + Cl*", "doubts": ["Some of these results are doubtful; see the notes after them."], "sort": "scission of its Al–Cl bond", "lengths_at_its_top_Å": {"Al–Cl, parting": 3.51}, "bader_charge_of_the_gas's_atoms_at_its_end_e": -0.06, "reaction_energy_eV": {"r²SCAN+rVV10": -1.57, "rev-vdW-DF2": -1.11, "optB88-vdW": -1.1, "spread": "0.47 eV (30%)"}, "vibrations": "calculated", "log10_prefactor_per_second_at_250_C": 12.5, "notes_on_the_results": {"doubts": ["By r²SCAN+rVV10 at 250 °C its product mostly falls back, so its rate rests on the assumed further step, and would be higher if that is quicker, as when its parts move apart on the metal or one of them desorbs."]}}}, "SiOCH": {"cell": "1.45 nm², 109 atoms before the gas, 1×1 k-points and 540 eV", "whole_molecule": {"held_by": "1 bond between its Al and the face's O", "shortest_distances_Å": {"its Al to the face's O": 1.89}, "bader_charge_of_the_bound_molecule_e": 0.01, "binding_energy_eV": {"r²SCAN+rVV10": -1.45, "rev-vdW-DF2": -1.24, "optB88-vdW": -1.42, "HSE06-D3(BJ)": -1.52, "ωB97M-V": -1.46, "spread": "0.28 eV (19%)"}, "vibrations": "calculated", "desorption": {"log10_prefactor_per_second_at_250_C": 17.0, "log10_rate_constant_per_second": {"r²SCAN+rVV10": [1.1, 4.2, 6.2], "rev-vdW-DF2": [3.6, 6.2, 7.9], "optB88-vdW": [1.4, 4.4, 6.4], "HSE06-D3(BJ)": [0.2, 3.4, 5.6], "ωB97M-V": [1.0, 4.1, 6.1], "spread": [3.4, 2.8, 2.3]}}}, "fastest_reaction_by_r²SCAN+rVV10_at_250_C": {"equation": "O–H* + AlCl₃ → O–AlCl₂* + HCl", "doubts": ["Some of these results are doubtful; see the notes after them."], "sort": "exchange of its Cl with the face's O–H", "lengths_at_its_top_Å": {"O–H, parting": 1.62, "H–Cl, forming": 1.36, "Al–O, forming": 1.73}, "reaction_energy_with_the_by_product_in_the_gas_eV": {"r²SCAN+rVV10": -0.26, "rev-vdW-DF2": -0.23, "optB88-vdW": -0.36, "HSE06-D3(BJ)": -0.33, "ωB97M-V": -0.31, "spread": "0.13 eV (50%)"}, "desorption_barrier_of_the_by_product_eV": {"r²SCAN+rVV10": 0.54, "rev-vdW-DF2": 0.45, "optB88-vdW": 0.49, "HSE06-D3(BJ)": 0.53, "ωB97M-V": 0.45, "spread": "0.09 eV (17%)"}, "vibrations": "calculated", "log10_prefactor_per_second_at_250_C": 12.8, "notes_on_the_results": {"doubts": ["Another proposed path, which might be lower, came to nothing in DFT."]}}}}, "inhibitor_on_the_clean_surfaces": {"Cu(111)": {"cell": "0.88 nm², 64 atoms before the gas, 4×4 k-points and 510 eV", "whole_molecule": {"held_by": "1 bond between its S and the face's Cu", "shortest_distances_Å": {"its S to the face's Cu": 2.34}, "bader_charge_of_the_bound_molecule_e": 0.05, "binding_energy_eV": {"r²SCAN+rVV10": -1.14, "rev-vdW-DF2": -0.9, "optB88-vdW": -1.0, "spread": "0.24 eV (21%)"}, "vibrations": "calculated", "desorption": {"log10_prefactor_per_second_at_250_C": 17.3, "log10_rate_constant_per_second": {"r²SCAN+rVV10": [4.6, 7.0, 8.7], "rev-vdW-DF2": [7.4, 9.3, 10.6], "optB88-vdW": [6.3, 8.4, 9.9], "spread": [2.8, 2.3, 1.9]}}}, "fastest_reaction_by_r²SCAN+rVV10_at_250_C": {"equation": "BuSH → SBu* + H*, by S–H scission", "doubts": ["Some of these results are doubtful; see the notes after them."], "sort": "scission of its S–H bond", "lengths_at_its_top_Å": {"S–H, parting": 1.67}, "bader_charge_of_the_gas's_atoms_at_its_end_e": -0.68, "reaction_energy_eV": {"r²SCAN+rVV10": -1.89, "rev-vdW-DF2": -1.42, "optB88-vdW": -1.44, "spread": "0.47 eV (25%)"}, "vibrations": "calculated", "log10_prefactor_per_second_at_250_C": 13.1, "notes_on_the_results": {"doubts": ["Its reaction energy is that of a lower form of the product, to which no way was calculated."]}}, "other_reactions": [{"equation": "BuSH → SH* + C₄H₉*", "doubts": ["Some of these results are doubtful; see the notes after them."], "r²SCAN+rVV10": {"reaction_energy_eV": -1.34}, "notes_on_the_results": {"doubts": ["At 250 °C its product mostly falls back.", "Its reaction energy is that of a lower form of the product, to which no way was calculated."]}}]}, "SiOCH": {"cell": "1.45 nm², 109 atoms before the gas, 1×1 k-points and 540 eV", "whole_molecule": {"held_by": "1 hydrogen bond between its S and the face's H and 1 hydrogen bond between its H and the face's O", "shortest_distances_Å": {"its S to the face's H": 2.22, "its H to the face's O": 2.27}, "bader_charge_of_the_bound_molecule_e": 0.06, "binding_energy_eV": {"r²SCAN+rVV10": -0.76, "rev-vdW-DF2": -0.75, "optB88-vdW": -0.96, "HSE06-D3(BJ)": -0.87, "ωB97M-V": -0.77, "spread": "0.21 eV (28%)"}, "vibrations": "calculated", "desorption": {"log10_prefactor_per_second_at_250_C": 16.9, "log10_rate_constant_per_second": {"r²SCAN+rVV10": [9.3, 10.8, 11.7], "rev-vdW-DF2": [9.4, 10.8, 11.8], "optB88-vdW": [6.8, 8.8, 10.1], "HSE06-D3(BJ)": [7.9, 9.6, 10.8], "ωB97M-V": [9.1, 10.6, 11.6], "spread": [2.6, 2.0, 1.7]}}}, "fastest_reaction_by_r²SCAN+rVV10_at_250_C": {"equation": "OH* + BuSH → SBu* + H₂O", "sort": "condensation of its S–H with the face's O–H group", "lengths_at_its_top_Å": {"S–H, parting": 1.76, "Si–O, parting": 1.8, "H–O, forming": 1.11, "Si–S, forming": 2.4}, "reaction_energy_with_the_by_product_in_the_gas_eV": {"r²SCAN+rVV10": 0.29, "rev-vdW-DF2": 0.25, "optB88-vdW": 0.14, "HSE06-D3(BJ)": 0.13, "ωB97M-V": 0.24, "spread": "0.16 eV (55%)"}, "desorption_barrier_of_the_by_product_eV": {"r²SCAN+rVV10": 0.32, "rev-vdW-DF2": 0.26, "optB88-vdW": 0.31, "HSE06-D3(BJ)": 0.26, "ωB97M-V": 0.28, "spread": "0.06 eV (19%)"}, "vibrations": "calculated and estimated", "log10_prefactor_per_second_at_250_C": 11.5}, "other_reactions": [{"equation": "BuSH → SBu* + H*, by S–H scission, opening one of the face's Si–O bonds", "r²SCAN+rVV10": {"reaction_energy_eV": -0.4}, "notes_on_the_results": {"doubts": ["At 250 °C its product mostly falls back."]}}]}}, "inhibitor_layers": {"Cu(111)": {"form": "a layer of C₄H₉S from BuSH, held by S–Cu bonds (BuSH → C₄H₉S* + ½ H₂)", "molecules_in_the_cell": 9, "molecules_per_nm2": 6.1, "height_Å": 7.9, "bonds_to_the_face": {"S–Cu": {"for_each_molecule": 3.0, "mean_Å": 2.31}}, "share_of_the_face_hidden_from_above": 0.97, "widest_opening_from_above_Å": 0.4, "widest_opening_with_one_missing_Å": 2.2, "energy_of_adding_the_first_eV": {"r²SCAN+rVV10": -1.59, "rev-vdW-DF2": -1.2, "optB88-vdW": -1.23, "spread": "0.39 eV (25%)"}, "loss_by_heat": {"equation": "C₄H₉S* → C₄H₉* + S*", "doubts": ["Some of these results are doubtful; see the notes after them."], "reaction_energy_eV": {"r²SCAN+rVV10": 1.39, "rev-vdW-DF2": 1.29, "optB88-vdW": 1.25, "spread": "0.14 eV (10%)"}, "vibrations": "calculated and estimated", "log10_rate_of_crossing_its_top_per_molecule_per_second": {"r²SCAN+rVV10": [-5.1, -1.6, 0.7], "rev-vdW-DF2": [-3.7, -0.5, 1.7], "optB88-vdW": [-3.4, -0.3, 1.9], "spread": [1.7, 1.3, 1.2]}, "notes_on_the_results": {"doubts": ["By r²SCAN+rVV10 at 250 °C its product mostly falls back, so its rate of crossing is an upper limit on its decomposing by this path.", "In C₄H₉S* → C₄H₉* + S* nothing was followed to the gas. Its products lie where the path ended, which may be far above their lowest places. So the molecule may decompose nearly as fast as it crosses that top."]}}, "loss_by_H₂O": {"equation": "C₄H₉S* + H₂O → BuSH + OH*", "doubts": ["Some of these results are doubtful; see the notes after them."], "reaction_energy_with_the_by_product_in_the_gas_eV": {"r²SCAN+rVV10": 1.75, "rev-vdW-DF2": 1.65, "optB88-vdW": 1.76, "spread": "0.11 eV (6%)"}, "the_same_with_the_product_settled_to_a_lower_form_which_the_rates_do_not_use_eV": {"r²SCAN+rVV10": 1.51, "rev-vdW-DF2": 1.42, "optB88-vdW": 1.52, "spread": "0.10 eV (7%)"}, "vibrations": "calculated", "notes_on_the_results": {"doubts": ["A stretch of its way has no located saddle, and a higher one may lie there.", "This is of H₂O's binding. No bound state of the whole molecule was found."]}}}, "SiOCH": {"no_layer": "No layer was built, since by r²SCAN+rVV10 the whole molecule leaves within a second even at 100 °C, and no reaction that was found would leave a lasting product within an hour at 1 kPa and up to 400 °C."}}, "precursor_on_a_full_layer": {"Cu(111)": {"note": "These take the layer as given, though r²SCAN+rVV10 doesn't show it to stay at 350 °C.", "cell": "1.48 nm², with 234 atoms in the slab and its layer, 2×2 k-points and a cutoff of 510 eV", "not_searched": ["The products of scission of its Al–Cl bond didn't keep their bonds as DFT relaxed them."], "whole_molecule": {"held_by": "no bond or hydrogen bond, going by distances", "shortest_distances_Å": {"its Al to an inhibitor's H": 2.07}, "height_of_its_Al_above_the_undisturbed_layer's_highest_heavy_atom_Å": 2.7, "bader_charge_of_the_bound_molecule_e": 0.0, "binding_energy_eV": {"r²SCAN+rVV10": -0.41, "rev-vdW-DF2": -0.38, "optB88-vdW": -0.52, "spread": "0.14 eV (34%)"}, "vibrations": "estimated", "desorption": {"log10_rate_constant_per_second": {"r²SCAN+rVV10": [12.5, "at once", "at once"], "rev-vdW-DF2": [12.9, "at once", "at once"], "optB88-vdW": [11.2, 12.1, 12.7], "spread": [1.7, null, null]}}}, "fastest_reaction_by_r²SCAN+rVV10_at_250_C": {"equation": "[C₄H₉S]* + AlCl₃ → Cl* + [C₄H₉S]AlCl₂, where the inhibitor's group is in square brackets", "doubts": ["Some of these results are doubtful; see the notes after them."], "sort": "an attack at the S that anchors the inhibitor, with a ligand going to the face's Cu", "lengths_at_its_top_Å": {"Al–Cl, parting": 2.2, "Al–S, forming": 3.01}, "reaction_energy_with_the_by_product_in_the_gas_eV": {"r²SCAN+rVV10": 0.71, "rev-vdW-DF2": 0.6, "optB88-vdW": 0.74, "spread": "0.14 eV (20%)"}, "vibrations": "estimated", "log10_prefactor_per_second_at_250_C": 12.7, "notes_on_the_results": {"doubts": ["The surface without what leaves was built afresh from the undisturbed layer, which gave a lower form than the search's own. No path to that form was searched."]}}}}, "precursor_on_a_layer_with_one_molecule_missing": {"Cu(111)": {"note": "These take the layer as given, though r²SCAN+rVV10 doesn't show it to stay at 350 °C.", "cell": "1.48 nm², with 220 atoms in the slab and its layer, 2×2 k-points and a cutoff of 510 eV", "not_searched": ["The products of scission of its Al–Cl bond didn't keep their bonds as DFT relaxed them."], "whole_molecule": {"held_by": "no bond or hydrogen bond, going by distances", "shortest_distances_Å": {"its Al to an inhibitor's H": 2.11}, "height_of_its_Al_above_the_undisturbed_layer's_highest_heavy_atom_Å": 1.0, "bader_charge_of_the_bound_molecule_e": 0.01, "binding_energy_eV": {"r²SCAN+rVV10": -0.58, "rev-vdW-DF2": -0.47, "optB88-vdW": -0.65, "spread": "0.18 eV (31%)"}, "vibrations": "estimated", "desorption": {"log10_prefactor_per_second_at_250_C": 16.1, "log10_rate_constant_per_second": {"r²SCAN+rVV10": [10.5, 11.6, 12.3], "rev-vdW-DF2": [11.7, 12.6, "at once"], "optB88-vdW": [9.6, 10.9, 11.7], "spread": [2.1, 1.7, null]}}}}}, "comparison": {"about": "These are calculated steps on ideal slabs, and no forecast of whether or where a film grows, even where the methods agree. A rule that we built on such steps called 22 of 50 published cases of selective deposition rightly (44%), where always saying “no selectivity” gets 25. What follows comes from the same states as the rates above. The precursor's uptake is how often an empty site gains it for at least a second. Where the bound molecule stays that long, every collision is assumed to count, less any that a calculated saddle before that state turns back. Otherwise it's the collisions times the chance of its likeliest reaction that leaves its central atom there. It has a range where a product can fall back or carry that atom off, or where the whole molecule, if it ignored its neighbours, would fill most sites but leaves within a second, as the further step that uses that state up takes a second or no time. Where r²SCAN+rVV10 has a by-product leave within that second, its calculated exit is the further step, and gives no range. By our own criterion the inhibitor stays where a lone molecule takes the layer's form within 100 s at 100 Pa, and then can't return to the gas within a second. A form that loses an H to a metal, or an acidic one to a bare metallic nitride's N or a metal's adsorbed O (whose hop to the metal is assumed), stays instead unless it's over 0.2 eV uphill in free energy, with that H adsorbed or gone as H₂ at 0.1 Pa, and always where we lack the H's energy. The layer is then taken to be complete, unless heat removes one of its molecules, or takes one over the top of a scission on a metal (other than a β hydrogen's), within a second, which may only thin it, and the precursor then has no rate. Nor has it where a form that wouldn't last crosses such a top, or loses one of two fragments other than H, sooner than it returns to the gas. Otherwise, where no form stays the surface is taken to be clean, though a few molecules may still break there, and where only another form does, whose layer wasn't calculated, the precursor has no rate. A layer is full by our own cut-off on what a further molecule gains, and a missing molecule's site is as it was before the inhibitor came. Further bonds, cross-links and reactions of a molecule's leftover ligands are left out, and only a few sorts of loss were searched. A form that has given off a by-product is assumed not to return, though on a hydroxylated oxide it might, by taking a neighbouring OH's proton.", "the_inhibitor's_fate": {"Cu(111)": {"r²SCAN+rVV10": ["stays", "stays", "may decompose"], "rev-vdW-DF2": ["stays", "stays", "may decompose"], "optB88-vdW": ["stays", "stays", "thins or decomposes"]}, "SiOCH": {"r²SCAN+rVV10": ["reacts too slowly to stay", "reacts too slowly to stay", "reacts too slowly to stay"], "rev-vdW-DF2": ["reacts too slowly to stay", "reacts too slowly to stay", "reacts too slowly to stay"], "optB88-vdW": ["reacts too slowly to stay", "reacts too slowly to stay", "reacts too slowly to stay"], "HSE06-D3(BJ)": ["reacts too slowly to stay", "reacts too slowly to stay", "reacts too slowly to stay"], "ωB97M-V": ["reacts too slowly to stay", "reacts too slowly to stay", "reacts too slowly to stay"]}}, "log10_of_the_precursor's_uptake_on_Cu(111)_over_that_on_SiOCH": {"without the inhibitor": {"r²SCAN+rVV10": [0.0, "-1.7 to 0.0", "-3.8 to 0.1"], "rev-vdW-DF2": ["-3.7 to 0.0", "-6.0 to 0.0", "-7.4 to 0.2"], "optB88-vdW": ["-3.8 to 0.0", "-6.1 to 0.0", "-7.6 to 0.0"], "spread": [3.8, 4.4, 3.8]}}, "at_250_C": {"the inhibitor": "By r²SCAN+rVV10, on Cu(111) the inhibitor stays, and on SiOCH it reacts too slowly to stay. On Cu(111) heat breaks up a better-held molecule of the layer in very roughly 10^2 s (C₄H₉S* → C₄H₉* + S*, +1.4 eV), though its fragments lie so high, where its path ended, that they would nearly always rejoin. What that leaves can differ from the calculated gap.", "without the inhibitor": "By r²SCAN+rVV10, on Cu(111) the precursor is taken up by reacting (AlCl₃ → AlCl₂* + Cl*), at about 10^3 s⁻¹, or at about 10^4 s⁻¹ if the whole molecule, which fills most sites but leaves within a second, is used up at once. On Cu(111) that uptake is an empty site's, but most sites hold the whole molecule, and so react at about 10^0 s⁻¹. On SiOCH the precursor is taken up by reacting (O–H* + AlCl₃ → O–AlCl₂* + HCl), at about 10^4 s⁻¹. Its calculated uptake is left undecided between the two by all 3 methods. It's over 1 s⁻¹ on both by r²SCAN+rVV10."}}, "run_times": {"about": "Measured hours of all the calculations that this pair draws on, most of which other records share. A card is a GPU.", "programs": ["dft", "dft", "PET-MAD-S 1.6.0", "simple-dftd3 1.7"], "r²SCAN+rVV10": {"core_hours": 1103.64}, "rev-vdW-DF2": {"core_hours": 236.29}, "optB88-vdW": {"core_hours": 221.34}, "HSE06-D3(BJ)": {"core_hours": 5.77, "card_hours": 0.04}, "ωB97M-V": {"core_hours": 14.44, "card_hours": 0.08}, "searches, and other runs": {"core_hours": 702.12, "card_hours": 0.17}}}